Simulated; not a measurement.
{"formula": "Co2Pt2GeSi", "space_group": "P4mm", "property": "Bader charges", "method": {"name": "r²SCAN, with Bader's analysis of the density", "program": "our DFT code", "known_error": "In our tests on over 100 crystals, our DFT code's and VASP's mean charges of an element differed by 0.01 e in the median, and by about 0.3 e at most, in perchlorates, where our DFT code's match a calculation with all the electrons."}, "notes": ["Sites are numbered by element in the order of the structure's list, and are given only where an element's atoms differ by 0.05 e or more.", "A Bader charge is not an oxidation state: in a salt it's usually smaller, and in an alloy it also counts how the atoms share the space.", "Our own script averages the atoms' charges, and gives any maximum of the density on a bond between two like atoms of a non-metal or metalloid to those atoms.", "Electrons between the atoms, as in an electride, count as an atom's unless the density has a maximum there.", "The values leave out spin–orbit coupling.", "The remaining notes are on the crystal's structure and ground state.", "r²SCAN puts the magnetic metals Cr, Fe and Co too low in energy beside many of their compounds, so one that has been made can seem unstable, most of all where that element is among its competing phases.", "r²SCAN can give a metal moments that are too large, or that the real one lacks, and can choose the wrong order."], "caution": "The crystal's structure or ground state is in some doubt; see the notes after the results.", "structure": {"cell": {"a": 3.592, "c": 6.123}, "sites": [["Co", "2c", 0.5, 0, 0], ["Pt", "1a", 0, 0, 0.3408], ["Pt", "1b", 0.5, 0.5, 0.6141], ["Ge", "1a", 0, 0, 0.744], ["Si", "1b", 0.5, 0.5, 0.2305]], "relaxed_in": "r²SCAN", "starting_structure": "a calculated one from the Open Quantum Materials Database"}, "values": {"mean_charges_e": {"Co": -0.03, "Pt": -0.62, "Ge": 0.29, "Si": 1.0}, "charges_of_unlike_sites_e": {"Pt1": -0.55, "Pt2": -0.68}, "mean_basin_volumes_Å3": {"Co": 10.6, "Pt": 18.2, "Ge": 12.3, "Si": 9.0}}, "ground_state": {"method": "r²SCAN", "program": "our DFT code", "energy_above_hull_meV_per_atom": 119, "magnetic_order": "ferromagnetic", "kind_of_order_is_decided_in_this_method": false}, "notes_on_the_results": {"notes": ["The remaining notes are on the crystal's structure and ground state.", "The magnetic order is undecided, since the lowest states are too close to rank with confidence."]}, "run_times": {"this_property": ["Our DFT code, r²SCAN single point with Bader charges (6 atoms, 1,152 k-points, spin-polarised): 2.2 min on 4 vCPUs (AMD EPYC)."]}}